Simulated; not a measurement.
{"formula": "CuSe", "space_group": "P6_3/mmc", "property": "a calculation that gave no result", "of": "the paramagnet's gap, local moments and mass enhancement, from its d electrons' repulsion", "method": {"name": "DFT+DMFT, starting from the crystal as relaxed in r²SCAN", "program": "Quantum ESPRESSO 7.5", "settings": {"double_counting": "fixed", "bands": "pbesol", "kelvin": 600, "anion_u": true}, "in_general": "Dynamical mean-field theory solves open d shells' density–density repulsion by quantum Monte Carlo, without magnetic order, spin–orbit coupling or correlations between atoms. It starts from DFT, with a fixed U lowering anions' p levels. U is from linear response (±0.5 eV), and J 70% of the atom's. Gaps are mostly within 1 eV of measurement (Fe₂O₃'s is nearly doubled), γ within about threefold. Some Mott insulators stay metallic. This calculation starts from PBEsol's bands. In our tests its gaps on r²SCAN's and PBEsol's bands differed by up to about 0.8 eV, either way. On r²SCAN's its γ was lower in 9 of 10 metals, typically by 15%, and so further below measurement in 8. On r²SCAN's bands over a third of the high-spin oxides of Mn, Fe and Co didn't settle, and so got no values. On PBEsol's, the fluoride MnF₂'s gap is 2 to 4 eV too narrow. Quantum ESPRESSO gives the bands and U. TRIQS gives the orbitals and lattice sums, and w2dynamics the Monte Carlo, which TRIQS repeats. Our own scripts run the loop, fit the self-energy, and derive gaps, masses and γ."}, "notes": ["Its times may leave out other runs that it had begun."], "structure": {"cell": {"a": 3.985, "c": 17.352}, "sites": [["Cu", "2c", "1/3", "2/3", 0.25], ["Cu", "4f", "1/3", "2/3", 0.6078], ["Se", "2d", "1/3", "2/3", 0.75], ["Se", "4e", 0, 0, 0.0693]], "relaxed_in": "r²SCAN", "starting_structure": "a calculated one from the Materials Project"}, "notes_on_the_results": {"notes": ["In PBEsol without spin, the d shells of Cu1 and Cu2 have under 0.15 states in the nearest 1.5 eV of the filled bands or of the empty ones. That is this method's cut-off, so it finds no open shell to correlate."]}, "run_times": {"this_calculation": ["Quantum ESPRESSO, PBEsol ground state with its orbital projections (12 atoms): 21 s on 16 vCPUs (Intel Xeon)."]}}